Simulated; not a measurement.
{"formula": "La2Ti2O7", "space_group": "Cmc2_1", "property": "Raman spectrum", "method": {"name": "harmonic modes at Γ, from force constants, Born charges and Raman tensors by perturbation theory in r²SCAN, with Placzek's formula for a powder's areas at 532 nm and 300 K, off resonance", "program": "The DFT code, with our own scripts for the modes, their symmetries and their areas", "known_error": "In our tests on 40 insulators, half of 110 measured Raman lines were met within 1.4%, and nine in ten within 7%; the line of largest area was the one that is measured strongest in 8 of 10 crystals (whose spectra we took from memory), and no efficiency was set against a measured one."}, "notes": ["Strongest means of largest area. Widths aren't calculated, and a narrow line may stand taller.", "Only a few kinds of bond are examined in naming a mode's motion, so it may also stretch others.", "Wavevectors q are in the reciprocal axes of the conventional cell.", "The remaining notes are on the crystal's structure and ground state.", "A real form can lie above another if it is made at high pressure or temperature. DFT can also misrank two forms, as r²SCAN puts rutile above anatase, and hcp Co above bcc.", "In a wide-gap oxide of Ti, V, Nb, Ta, Mo or W, the gap in r²SCAN is typically 0 to 15% below the measured edge of absorption, by our tests."], "caution": "Some of these results are doubtful; see the notes after them.", "structure": {"cell": {"a": 3.908, "b": 25.593, "c": 5.582}, "sites": [["La", "4a", 0, 0.0525, 0], ["La", "4a", 0, 0.2022, 0.417], ["Ti", "4a", 0, 0.337, 0.4581], ["Ti", "4a", 0, 0.4392, 0.9973], ["O", "4a", 0, 0.0497, 0.5272], ["O", "4a", 0, 0.1535, 1], ["O", "4a", 0, 0.2805, 0.6734], ["O", "4a", 0, 0.2976, 0.1935], ["O", "4a", 0, 0.383, 0.8091], ["O", "4a", 0, 0.4077, 0.3168], ["O", "4a", 0, 0.4889, 0.7371]], "relaxed_in": "r²SCAN", "starting_structure": "a calculated one from the Materials Project"}, "values": {"lines_allowed_by_symmetry": 63, "strongest_line_cm-1": 225, "strongest_line_percent_of_area": 11, "strongest_line_efficiency_1e-9_per_cm_per_sr": 360, "total_efficiency_1e-9_per_cm_per_sr": 3400, "lines": [{"frequency_cm-1": 48, "symmetry": "B2", "area_percent_of_strongest": null, "kinetic_energy_and_motion": "La 51%, O 29%, Ti 20%"}, {"frequency_cm-1": 59, "symmetry": "A1", "area_percent_of_strongest": 3, "kinetic_energy_and_motion": "La 85%"}, {"frequency_cm-1": 72, "symmetry": "B2", "area_percent_of_strongest": 8, "kinetic_energy_and_motion": "La 83%"}, {"frequency_cm-1": 74, "symmetry": "B1", "area_percent_of_strongest": 11, "kinetic_energy_and_motion": "La 68%, Ti 20%"}, {"frequency_cm-1": 75, "symmetry": "A2", "area_percent_of_strongest": 62, "kinetic_energy_and_motion": "La 71%, Ti 24%"}, {"frequency_cm-1": 87, "symmetry": "A1", "area_percent_of_strongest": 65, "kinetic_energy_and_motion": "La 61%, O 28%"}, {"frequency_cm-1": 93, "symmetry": "A1", "area_percent_of_strongest": 47, "kinetic_energy_and_motion": "La 89%"}, {"frequency_cm-1": 96, "symmetry": "A2", "area_percent_of_strongest": 23, "kinetic_energy_and_motion": "La 77%, Ti 19%"}, {"frequency_cm-1": 113, "symmetry": "B2", "area_percent_of_strongest": 4, "kinetic_energy_and_motion": "La 76%"}, {"frequency_cm-1": 128, "symmetry": "B2", "area_percent_of_strongest": 12, "kinetic_energy_and_motion": "La 58%, O 30%"}, {"frequency_cm-1": 132, "symmetry": "B1", "area_percent_of_strongest": 43, "kinetic_energy_and_motion": "Ti 61%, La 23%, O 16%"}, {"frequency_cm-1": 139, "symmetry": "A1", "area_percent_of_strongest": 39, "kinetic_energy_and_motion": "La 52%, O 42%"}, {"frequency_cm-1": 141, "symmetry": "A2", "area_percent_of_strongest": 42, "kinetic_energy_and_motion": "Ti 61%, La 36%"}, {"frequency_cm-1": 142, "symmetry": "B1", "area_percent_of_strongest": 4, "kinetic_energy_and_motion": "La 37%, Ti 33%, O 30%"}, {"frequency_cm-1": 146, "symmetry": "A2", "area_percent_of_strongest": 1, "kinetic_energy_and_motion": "Ti 55%, O 38%"}, {"frequency_cm-1": 172, "symmetry": "B2", "area_percent_of_strongest": 2, "kinetic_energy_and_motion": "O 45%, La 35%, Ti 20%"}, {"frequency_cm-1": 173, "symmetry": "A1", "area_percent_of_strongest": 6, "kinetic_energy_and_motion": "O 54%, Ti 37%"}, {"frequency_cm-1": 182, "symmetry": "A1", "area_percent_of_strongest": 7, "kinetic_energy_and_motion": "O 69%, Ti 19%"}, {"frequency_cm-1": 204, "symmetry": "B2", "area_percent_of_strongest": "<1", "kinetic_energy_and_motion": "O 57%, Ti 36%"}, {"frequency_cm-1": 209, "symmetry": "B1", "area_percent_of_strongest": 12, "kinetic_energy_and_motion": "Ti 58%, O 40%; stretches Ti–O"}, {"frequency_cm-1": 210, "symmetry": "A1", "area_percent_of_strongest": 4, "kinetic_energy_and_motion": "O 66%, Ti 23%"}, {"frequency_cm-1": 216, "symmetry": "B2", "area_percent_of_strongest": 7, "kinetic_energy_and_motion": "O 70%, Ti 21%"}, {"frequency_cm-1": 218, "symmetry": "A1", "area_percent_of_strongest": 16, "kinetic_energy_and_motion": "O 69%, Ti 27%"}, {"frequency_cm-1": 225, "symmetry": "A2", "area_percent_of_strongest": 100, "kinetic_energy_and_motion": "O 60%, Ti 39%"}, {"frequency_cm-1": 240, "symmetry": "B1", "area_percent_of_strongest": 4, "kinetic_energy_and_motion": "O 93%"}, {"frequency_cm-1": 246, "symmetry": "B2", "area_percent_of_strongest": 4, "kinetic_energy_and_motion": "O 87%"}, {"frequency_cm-1": 261, "symmetry": "A1", "area_percent_of_strongest": 19, "kinetic_energy_and_motion": "O 81%"}, {"frequency_cm-1": 278, "symmetry": "B2", "area_percent_of_strongest": 4, "kinetic_energy_and_motion": "O 87%"}, {"frequency_cm-1": 281, "symmetry": "A2", "area_percent_of_strongest": "<1", "kinetic_energy_and_motion": "O 94%"}, {"frequency_cm-1": 287, "symmetry": "A1", "area_percent_of_strongest": 23, "kinetic_energy_and_motion": "O 92%"}, {"frequency_cm-1": 294, "symmetry": "B1", "area_percent_of_strongest": 4, "kinetic_energy_and_motion": "O 89%"}, {"frequency_cm-1": 303, "symmetry": "B2", "area_percent_of_strongest": 5, "kinetic_energy_and_motion": "O 82%, Ti 18%"}, {"frequency_cm-1": 325, "symmetry": "A2", "area_percent_of_strongest": "<1", "kinetic_energy_and_motion": "O 99%"}, {"frequency_cm-1": 325, "symmetry": "A1", "area_percent_of_strongest": 52, "kinetic_energy_and_motion": "O 76%, Ti 22%"}, {"frequency_cm-1": 343, "symmetry": "B2", "area_percent_of_strongest": 3, "kinetic_energy_and_motion": "O 73%, Ti 23%"}, {"frequency_cm-1": 343, "symmetry": "A2", "area_percent_of_strongest": 7, "kinetic_energy_and_motion": "O 98%"}, {"frequency_cm-1": 344, "symmetry": "A1", "area_percent_of_strongest": 8, "kinetic_energy_and_motion": "O 75%, Ti 23%"}, {"frequency_cm-1": 362, "symmetry": "A1", "area_percent_of_strongest": 32, "kinetic_energy_and_motion": "O 69%, Ti 30%"}, {"frequency_cm-1": 369, "symmetry": "B1", "area_percent_of_strongest": 22, "kinetic_energy_and_motion": "O 98%"}, {"frequency_cm-1": 388, "symmetry": "B2", "area_percent_of_strongest": 5, "kinetic_energy_and_motion": "O 52%, Ti 46%"}, {"frequency_cm-1": 395, "symmetry": "A2", "area_percent_of_strongest": 1, "kinetic_energy_and_motion": "O 99%"}, {"frequency_cm-1": 406, "symmetry": "B1", "area_percent_of_strongest": 16, "kinetic_energy_and_motion": "O 100%"}, {"frequency_cm-1": 410, "symmetry": "A1", "area_percent_of_strongest": 13, "kinetic_energy_and_motion": "O 70%, Ti 29%"}, {"frequency_cm-1": 418, "symmetry": "B2", "area_percent_of_strongest": 1, "kinetic_energy_and_motion": "O 80%, Ti 18%"}, {"frequency_cm-1": 432, "symmetry": "B2", "area_percent_of_strongest": "<1", "kinetic_energy_and_motion": "O 54%, Ti 43%"}, {"frequency_cm-1": 443, "symmetry": "A1", "area_percent_of_strongest": 1, "kinetic_energy_and_motion": "O 85%"}, {"frequency_cm-1": 464, "symmetry": "B2", "area_percent_of_strongest": 3, "kinetic_energy_and_motion": "O 97%"}, {"frequency_cm-1": 481, "symmetry": "A2", "area_percent_of_strongest": 3, "kinetic_energy_and_motion": "O 100%; stretches Ti–O"}, {"frequency_cm-1": 487, "symmetry": "A1", "area_percent_of_strongest": 6, "kinetic_energy_and_motion": "O 84%, Ti 16%"}, {"frequency_cm-1": 492, "symmetry": "B1", "area_percent_of_strongest": 8, "kinetic_energy_and_motion": "O 100%; stretches Ti–O"}, {"frequency_cm-1": 502, "symmetry": "B2", "area_percent_of_strongest": "<1", "kinetic_energy_and_motion": "O 81%, Ti 18%"}, {"frequency_cm-1": 517, "symmetry": "A2", "area_percent_of_strongest": 16, "kinetic_energy_and_motion": "O 100%; stretches Ti–O"}, {"frequency_cm-1": 534, "symmetry": "B2", "area_percent_of_strongest": 3, "kinetic_energy_and_motion": "O 92%; stretches Ti–O"}, {"frequency_cm-1": 537, "symmetry": "A1", "area_percent_of_strongest": 14, "kinetic_energy_and_motion": "O 71%, Ti 28%; stretches Ti–O"}, {"frequency_cm-1": 539, "symmetry": "B1", "area_percent_of_strongest": 12, "kinetic_energy_and_motion": "O 100%; stretches Ti–O"}, {"frequency_cm-1": 571, "symmetry": "A1", "area_percent_of_strongest": 27, "kinetic_energy_and_motion": "O 89%; stretches Ti–O"}, {"frequency_cm-1": 609, "symmetry": "A1", "area_percent_of_strongest": 20, "kinetic_energy_and_motion": "O 86%; stretches Ti–O"}, {"frequency_cm-1": 624, "symmetry": "B2", "area_percent_of_strongest": 2, "kinetic_energy_and_motion": "O 79%, Ti 20%; stretches Ti–O"}, {"frequency_cm-1": 644, "symmetry": "B2", "area_percent_of_strongest": 4, "kinetic_energy_and_motion": "O 86%; stretches Ti–O"}, {"frequency_cm-1": 735, "symmetry": "B2", "area_percent_of_strongest": 2, "kinetic_energy_and_motion": "O 87%; stretches Ti–O"}, {"frequency_cm-1": 773, "symmetry": "A1", "area_percent_of_strongest": 18, "kinetic_energy_and_motion": "O 82%, Ti 18%; stretches Ti–O"}, {"frequency_cm-1": 795, "symmetry": "B2", "area_percent_of_strongest": 6, "kinetic_energy_and_motion": "O 86%; stretches Ti–O"}, {"frequency_cm-1": 816, "symmetry": "A1", "area_percent_of_strongest": 50, "kinetic_energy_and_motion": "O 80%, Ti 19%; stretches Ti–O"}], "optical_modes_by_where_symmetry_allows_them": {"Raman": "11A2", "Raman and infrared": "21A1 + 10B1 + 21B2"}, "mean_electronic_permittivity": 5.15}, "ground_state": {"method": "r²SCAN", "program": "dft", "energy_above_hull_meV_per_atom": 7, "magnetic_order": "none"}, "notes_on_the_results": {"notes": ["Its lines under 50 cm⁻¹ aren't counted among the strongest, in the shares or in the efficiencies. They lie close to the laser's own line, and their areas go nearly as the inverse square of an unsure frequency. As calculated, and in percent of the strongest line above 50 cm⁻¹, the area is 7 at 48 cm⁻¹.", "In the vibration at 225 cm⁻¹, with the largest move of an atom taken as 0.1 Å, the first-order changes of length include −0.07 to +0.07 Å for Ti–O (1.78 to 1.98 Å long, and changing most at 1.98) and −0.02 to +0.02 Å for La–O (2.42 to 2.74 Å long, and changing most at 2.43).", "For the three strongest lines above 50 cm⁻¹, the sites with at least 15% of the kinetic energy are: O5 (44%) and Ti2 (39%) in the A2 line at 225 cm⁻¹; La1 (31%) and La2 (30%) in the A1 line at 87 cm⁻¹; La1 (44%), La2 (27%) and Ti1 (22%) in the A2 line at 75 cm⁻¹. An element's sites are numbered in the structure's order.", "Polar modes are given at their transverse frequencies, with only the Raman area that is scattered within about 15 cm⁻¹ of those. Their longitudinal and oblique waves scatter at other frequencies, up to 832 cm⁻¹, and are left out of the lines, the total and the shares.", "Its harmonic spectrum, by frozen waves, has a mode of 91i cm⁻¹ at q = (1/2, 1/2, 0), so the crystal may distort at 0 K, and all of this is for the undistorted structure.", "The remaining notes are on the crystal's structure and ground state.", "The crystal lies 7 meV per atom above another structure of this formula, a measured one (COD 1001022) in space group P2_1."]}, "run_times": {"this_property": ["r²SCAN DFPT Γ-point phonons, permittivity and Born charges with their ground state (22 atoms, 40 k-points, further k-points of its own for the field's response): 81 s on 16 vCPUs (AMD EPYC).", "r²SCAN DFPT Γ-point phonons with their ground state (22 atoms, 160 k-points): 2.9 min on 16 vCPUs (AMD EPYC).", "r²SCAN DFPT Raman tensors and χ⁽²⁾ with their ground state (22 atoms, 15 k-points, 144-point k-mesh for the density and further k-points of its own for the field's response): 3.9 min on 16 vCPUs (AMD EPYC).", "Together these used 2.2 vCPU-hours."]}}